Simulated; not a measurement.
{"formula": "NbCo3", "space_group": "R-3m", "property": "relaxed structure and formation energy", "method": {"name": "r²SCAN", "program": "dft", "known_error": "On magnetic metals in our tests, it missed measured formation enthalpies by 0.08 eV per atom and volumes by 2% on average. Its competing phases and elements may have used any of our builds. Put on one zero, their energies agreed within 0.13 meV per atom in nine of ten, but about one magnetic run in fifty ended in another state."}, "notes": ["A learned potential took the relaxation's first steps, and DFT finished it. No distortion of lower symmetry was looked for, except any that an order of spins or orbitals brings, so the crystal may be unstable against one.", "The hull is built from a list of measured and predicted phases of these elements, in the same method. Most of those were relaxed by a learned potential and then loosely by DFT, which in a few left the potential's cell as it was.", "In our tests the cohesive energies of 22 transition metals missed by 0.4 eV per atom on average, and a compound carries its elements' errors in proportion.", "The states at the Fermi level are averaged over about 0.1 eV.", "A label such as Nb1 counts that element's sites, in the structure's order.", "The formation energy is relative to bcc Nb and ferromagnetic fcc Co (lower in r²SCAN than its usual form).", "r²SCAN puts the magnetic metals Cr, Fe and Co too low in energy beside many of their compounds, so one that has been made can seem unstable, most of all where that element is among its competing phases. In our tests, the formation energies of CoSb, Co₂P, Zr₂Co, HfCo₂, FeGe, FeSi and Cr₃Si lay about 0.1 to 0.2 eV per atom above measured ones, but those of Pt's alloys with Cr or Fe (CrPt₃, FePt, FePt₃ and Fe₃Pt) lay about as far below.", "r²SCAN can give a metal moments that are too large, or that the real one lacks, and can choose the wrong order."], "structure": {"cell": {"a": 5.135, "c": 18.719}, "sites": [["Nb", "3a", 0, 0, 0], ["Nb", "6c", 0, 0, 0.2179], ["Co", "9e", 0.5, 0, 0], ["Co", "18h", 0.1578, 0.8422, 0.5564]], "relaxed_in": "r²SCAN", "before_relaxation": {"source": "a calculated one from the Open Quantum Materials Database", "space_group": "R-3m", "cell": {"a": 5.152, "c": 18.676}, "sites": [["Nb", "3a", 0, 0, 0], ["Nb", "6c", 0, 0, 0.2182], ["Co", "9e", 0.5, 0, 0], ["Co", "18h", 0.1568, 0.8432, 0.5566]]}}, "values": {"formation_energy_eV_per_atom": -0.021, "energy_above_hull_meV_per_atom": 42, "cohesive_energy_eV_per_atom": 5.17, "band_gap_eV": 0.0, "states_at_fermi_level_per_eV_per_atom": 0.69, "unenhanced_sommerfeld_coefficient_mJ_per_K2_per_mol_of_atoms": 1.62, "density_g_per_cm3": 9.43, "volume_Å3_per_atom": 11.88, "magnetic_order": "ferromagnetic", "kind_of_order_is_decided_in_this_method": true, "net_moment_μB_per_formula_unit": 1.85, "dimensions_of_bonding": 3, "is_polar": false, "nearest_neighbours_Å": {"Co–Co": 2.43, "Nb–Co": 2.55}, "neighbours": {"Nb1": "12 Co (6 at 2.57 and 6 at 2.59 Å) [cuboctahedron]", "Nb2": "12 Co (3 at 2.55, 6 at 2.57 and 3 at 2.62 Å) [anticuboctahedron]", "Co1": "8 Co (4 at 2.52 and 4 at 2.57 Å) and 4 Nb (2 at 2.57 and 2 at 2.62 Å) [cuboctahedron]", "Co2": "8 Co at 2.43 to 2.70 Å and 4 Nb (1 at 2.55, 2 at 2.57 and 1 at 2.59 Å) [anticuboctahedron]"}, "shortest_distances_of_other_pairs_Å": {"Nb–Nb": 3.53}, "lowest_mixture_of_other_formulas": [{"formula": "NbCo", "space_group": "Pm-3m", "share_of_atoms": 0.5, "formation_energy_eV_per_atom": -0.127, "structure_is_from": "the Materials Project"}, {"formula": "Co", "share_of_atoms": 0.5}], "energy_above_that_mixture_meV_per_atom": 42}, "measured": ["Measured on NbCo3 (phase not stated): formation enthalpy -14.1 kcal/mol (298 K).", "Measured on Co3Nb (C15, Fd-3m): saturation moment per atom 0.128 μB."], "notes_on_the_results": {"notes": ["Another structure of this formula, one from the Materials Project in space group P6_3mc, lies 13 meV per atom below the crystal. That structure has a formation energy of −0.034 eV per atom and 12.6 Å³ per atom, and is listed with 24 atoms in its primitive cell. On its own mesh of k-points, that structure's gap is zero in r²SCAN. The Materials Project or the COD lists a sample in that space group.", "The relaxed crystal is itself among the listed phases, one built by analogy with a form of TaCo₃."]}, "run_times": {"relaxation_and_ground_state": ["The learned potential PET-OMat, first guess at the structure, which DFT may not use (12 atoms): 8 s on 4 vCPUs (AMD EPYC).", "r²SCAN single point, 3 runs (12 atoms, spin-polarised): from 26 s (108 k-points) to 82 s (320 k-points, light settings) on 4 vCPUs, summing to 3.1 min.", "r²SCAN single point, 2 runs (24 atoms, 200 k-points, spin-polarised, light settings): 1.8 to 2.4 min each on 16 vCPUs (AMD EPYC).", "r²SCAN relaxation, 3 runs (spin-polarised): from 9 s (12 atoms, 245 k-points, 5 steps) to 1.7 min (48 atoms, 100 k-points, 5 steps) on 16 vCPUs (AMD EPYC), summing to 2.1 min.", "r²SCAN single point, 6 runs (12 atoms, light settings): from 7 s (320 k-points) to 59 s (320 k-points, spin-polarised) on 4 vCPUs, summing to 2.7 min.", "r²SCAN single point, 9 runs (spin-polarised): from 9 s (12 atoms, 675 k-points) to 55 s (48 atoms, 196 k-points) on 16 vCPUs, summing to 3.1 min.", "r²SCAN single point with band energies (12 atoms, 784 k-points, bands at 165 k-points, spin-polarised): 31 s on 16 vCPUs (Intel Xeon).", "Together these used 3.0 vCPU-hours."]}}